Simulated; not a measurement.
{"formula": "Ba3CrSn2O9", "space_group": "C2/m", "property": "Mössbauer parameters", "of": {"nucleus": "119Sn"}, "method": {"name": "r²SCAN", "program": "dft", "known_error": "In our tests its isomer shifts missed 27 measured ones by 0.12 mm/s on average, and its splittings were typically a quarter off, and too large for tin(II)."}, "notes": ["The parameters are for atoms at rest. Velocities are for the γ ray of 23.87 keV. They are calculated without the U, on the structure and in the magnetic order that r²SCAN+U gave. The splitting has the sign of eQVzz, for the excited level's tabulated quadrupole moment Q of −132 mb (Stone, IAEA, INDC(NDS)-0833, 2021).", "The hyperfine field rests on the calculated magnetic order, leaves out its orbital and dipolar parts, and isn't given as a value. At Sb in Pd₂MnSb it was 15% too large (Phys. Rev. C 13, OSTI 7362589).", "The isomer shift is against CaSnO₃ or SnO₂, from the density at the nucleus by a straight line that is fitted to the measured shifts of 27 sites. How well it ranks similar crystals hasn't been tested.", "Spin–orbit coupling is left out, which can move the gradients at and beside Sn. In our tests it moved some heavy elements' by next to nothing, and Bi's in Bi₂Se₃ by over half.", "The gradients are those of the magnetic state, whose order, uneven filling of the orbitals or slight distortion can give a site a gradient or an asymmetry that the structure's symmetry forbids.", "The remaining notes are on the crystal's structure and ground state.", "r²SCAN+U can choose the wrong magnetic order, or give one to a crystal that really has none.", "With a U, an order of the d orbitals can distort a crystal far more than it really does."], "caution": "The crystal's structure or ground state is in some doubt; see the notes after the results.", "structure": {"cell": {"a": 9.989, "b": 5.724, "c": 7.039, "beta": 90.59}, "sites": [["Ba", "2a", 0, 0, 0], ["Ba", "4i", 0.3322, 0, 0.6633], ["Cr", "2c", 0, 0, 0.5], ["Sn", "4i", 0.3335, 0, 0.1722], ["O", "2b", 0, 0.5, 0], ["O", "4e", 0.25, 0.25, 0], ["O", "4i", 0.1665, 0, 0.3399], ["O", "8j", 0.0775, 0.2393, 0.6597]], "relaxed_in": "r²SCAN+U (U = 1 eV on Cr)", "starting_structure": "a calculated one, made by putting other elements into a structure from the Materials Project or the Crystallography Open Database and relaxing it with the learned potential PET-OMat"}, "values": {"sites": {"Sn": {"isomer_shift_mm_per_s": 0.07, "quadrupole_splitting_mm_per_s": 0.19, "Vzz_1e21_V_per_m2": -2.26, "asymmetry": 0.13, "Vzz_axis": "towards a neighbouring O", "contact_hyperfine_field_T": null}}}, "ground_state": {"method": "r²SCAN+U", "program": "dft", "energy_above_hull_meV_per_atom": 55, "magnetic_order": "antiferromagnetic"}, "notes_on_the_results": {"notes": ["At Sn the calculation gives a contact hyperfine field of size 2.2 T.", "By Löwdin's projections, Sn's valence shell holds 0.75 s and 1.51 p electrons, of which the p orbital along the axis of Vzz holds 0.51 electrons, and the two across it 0.50 each on average. These counts move charge from anions to cations, so they compare only between sites with like neighbours, and to about 0.03 electron. In our tests an imbalance of under 0.2 electron followed the gradient poorly. In a few test crystals an s electron was worth about +3.6 mm/s of shift, and a p electron −0.4.", "The remaining notes are on the crystal's structure and ground state.", "The crystal's relaxation began in space group P-3m1 with 15 atoms in the primitive cell, and didn't keep that symmetry.", "The electrons with a U may settle in several states, and this is the lowest that a search found in this cell.", "In our tests on oxides of tetravalent or pentavalent Cr, so narrow a gap in r²SCAN with a U was typically a quarter of HSE06's. So it may be several times too narrow, though the only one that we could set against measurement was too wide."]}, "run_times": {"this_property": ["r²SCAN single point, 3 runs (30 atoms, spin-polarised): from 30 s (24 k-points) to 71 s (96 k-points) on 16 vCPUs (AMD EPYC), summing to 2.7 min.", "r²SCAN single point with electric field gradients (30 atoms, 96 k-points, spin-polarised): 45 s on 16 vCPUs (AMD EPYC).", "Together these used 55 vCPU-minutes."]}}